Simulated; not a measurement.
{"formula": "AgFeF5", "space_group": "C2/c", "property": "magnetic ground state among collinear orders", "method": {"name": "r²SCAN+U (U = 2.5 eV on Fe)", "program": "dft", "known_error": "On oxides and halides with a U in our tests, it told rightly whether a magnet has a net moment or is an antiferromagnet in 158 of 184, missed measured ordered moments by 0.3 μB on average, and gave an order to 10 of 11 that really have none. Its competing phases and elements may have used any of our builds. Put on one zero, their energies agreed within 0.13 meV per atom in nine of ten, but about one magnetic run in fifty ended in another state."}, "notes": ["The moments are spins alone, and a site's is that within a sphere whose radius is about 0.4 of its atom's shortest bond.", "A label such as F1 counts that element's sites, in the structure's order."], "caution": "Some of these results are doubtful; see the notes after them.", "values": {"magnetic_order": "ferrimagnetic", "kind_of_order_is_decided_in_this_method": true, "net_moment_μB_per_formula_unit": 4.0, "magnetisation_T": 0.46, "site_moments_μB": {"Ag": -0.54, "Fe": 4.01, "F1": 0.13}, "list_of_orders": [{"order": "the ground state's order (spins opposed in all of the Ag–Fe pairs at 3.46 Å, none of the Fe–Fe pairs at 3.73 Å, all of the Ag–Fe pairs at 3.83 Å and all at 4.13 Å)", "energy_meV_per_magnetic_atom": -102}, {"order": "spins opposed in half of the Ag–Fe pairs at 3.46 Å, none of the Fe–Fe pairs at 3.73 Å, all of the Ag–Fe pairs at 3.83 Å and half at 4.13 Å", "energy_meV_per_magnetic_atom": -90}, {"order": "spins opposed in 3/4 of the Ag–Fe pairs at 3.46 Å, half of the Fe–Fe pairs at 3.73 Å, 3/4 of the Ag–Fe pairs at 3.83 Å and 1/4 at 4.13 Å", "energy_meV_per_magnetic_atom": -87}, {"order": "parallel spins", "energy_meV_per_magnetic_atom": 0}]}, "structure": {"cell": {"a": 6.214, "b": 8.904, "c": 7.396, "beta": 100.06}, "sites": [["Ag", "4e", 0, 0.3774, 0.25], ["Fe", "4a", 0, 0, 0], ["F", "4e", 0, 0.9284, 0.25], ["F", "8f", 0.0548, 0.2003, 0.436], ["F", "8f", 0.1877, 0.4685, 0.9343]], "relaxed_in": "r²SCAN+U (U = 2.5 eV on Fe)", "starting_structure": "a calculated one from the Alexandria database"}, "ground_state": {"method": "r²SCAN+U", "program": "dft", "energy_above_hull_meV_per_atom": 73}, "notes_on_the_results": {"notes": ["By their coarse meshes of k-points, the list's energies can be several meV off.", "Another structure of this formula, one built by analogy with a form of AgCoF₅, in space group C2/c too but with its atoms arranged differently, lies 54 meV per atom below the crystal.", "Spins are opposed in all of the Ag–Fe pairs at 3.50 Å and in none of the Fe–Fe pairs at 3.70 Å. The pairs that F bridges at over 140° are Fe–F–Fe at 3.70 Å (142°), all parallel; and Ag–F–Fe at 3.84 Å (150°), all opposed.", "This is the lowest state found from 20 collinear starts. The list's distances and energies, per Ag or Fe atom, are from rougher runs with fewer k-points, on the structure relaxed from parallel spins. With the two compared states relaxed and with the full k-points, this state lies 116 meV per Ag or Fe atom below parallel spins. The list leaves out further states, from −87 up.", "The crystal has moments on Ag, which has no U, and in our tests on such compounds the gap in r²SCAN+U was typically a third of HSE06's."]}}